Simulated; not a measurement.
{"formula": "Y2AlSi2", "space_group": "Immm", "property": "surface energy and work function", "of": {"face": "(0 1 1)", "termination": "YSi, with Al at 1.38 Å beneath it as cut"}, "method": {"name": "r²SCAN on a slab", "program": "dft", "known_error": "In our r²SCAN tests, work functions were 0.2 eV too low on average and up to 0.7 (37 faces of 16 crystals), and five elements' mean surface energies within 21% of measurement; compounds' are untested."}, "notes": ["The surface stress is rough: in our test on one face of a metal, it went from 0.8 to 1.9 N/m with the mesh and the thickness.", "The slab is bare and stoichiometric. A learned potential (PET-OMat) chose its cut and starting positions, from which r²SCAN relaxed it. A reconstruction may have been missed, and no other thickness was tried."], "structure": {"cell": {"a": 4.082, "b": 5.698, "c": 8.751}, "sites": [["Y", "4i", 0, 0, 0.2899], ["Al", "2b", 0, 0.5, 0.5], ["Si", "4g", 0, 0.2899, 0]], "relaxed_in": "r²SCAN", "starting_structure": "a measured one from the Crystallography Open Database", "slab": {"atoms": 15, "thickness_A": 14.3, "surface_cell": {"a": 4.08, "b": 5.61, "gamma": 68.6}}}, "values": {"surface_energy_J_per_m2": 1.22, "work_function_eV": 3.44, "tensile_surface_stress_averaged_over_directions_N_per_m": 2.5, "outer_atoms_move_out_from_slab_middle_A": {"Si": 0.02, "Y": 0.01}}, "ground_state": {"method": "r²SCAN", "program": "dft", "energy_above_hull_meV_per_atom": 0, "magnetic_order": "none"}, "notes_on_the_results": {"notes": ["The cut breaks 18.8 Y–Si (3.00 Å), 14.1 Y–Y (3.57 to 3.68 Å), 9.4 Y–Al (3.39 Å) and 4.7 Si–Si (2.39 Å) bonds per nm², for the two new faces together.", "Another cut of this face gives 1.24 J/m²."]}, "run_times": {"this_property": ["The learned potential PET-OMat, first guess at the structure, which DFT may not use (5 atoms): 7 s on 4 vCPUs (AMD EPYC).", "The learned potential PET-OMat, screening and relaxations of candidate slabs, 3 runs (at most 112 atoms): from 19 s (1 face) to 95 s (12 faces) on 16 vCPUs (AMD EPYC), summing to 2.3 min.", "r²SCAN relaxation in a fixed cell, 4 runs (cell with vacuum): from 40 s (15 atoms, 81 k-points, 4 steps) to 3.6 min (30 atoms, 35 k-points, 5 steps) on 16 vCPUs, summing to 8.6 min.", "r²SCAN single point, 6 runs: from 6 s (5 atoms, 14×14×14 k-mesh) to 43 s (30 atoms, 70 k-points, cell with vacuum) on 16 vCPUs, summing to 2.9 min.", "r²SCAN single point, 2 runs (5 atoms): 67 s (2,030 k-points) and 75 s (2,100 k-points) on 4 vCPUs (Intel Xeon).", "Together these used 3.8 vCPU-hours.", "These runs were for 4 cuts of its faces together."]}}